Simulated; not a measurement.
{"formula": "V2AlB6", "space_group": "P6/mmm", "property": "magnetic ground state among collinear orders", "method": {"name": "r²SCAN", "program": "dft", "known_error": "On metals of V to Ni other than oxides and halides in our tests, it told rightly whether a magnet has a net moment or is an antiferromagnet in 82 of 96, made strong magnets' net moments 14% too large on average, and gave moments to 13 of 22 that have no magnetic order. Its competing phases and elements may have used any of our builds. Put on one zero, their energies agreed within 0.13 meV per atom in nine of ten, but about one magnetic run in fifty ended in another state."}, "notes": ["The moments are spins alone, and a site's is that within a sphere whose radius is about 0.4 of its atom's shortest bond.", "Plain r²SCAN's moments in the antiferromagnetic metals that we tested were about right where the measured ones are large, but 1 to 2 μB too high where those are about 2 μB or less. Plain r²SCAN also gives moments, small or large, to many metals that have no magnetic order."], "caution": "Some of these results are doubtful; see the notes after them.", "structure": {"cell": {"a": 5.157, "c": 3.127}, "sites": [["V", "2c", "1/3", "2/3", 0], ["Al", "1a", 0, 0, 0], ["B", "6k", 0.333, 0, 0.5]], "relaxed_in": "r²SCAN", "starting_structure": "a calculated one from the Alexandria database"}, "values": {"magnetic_order": "antiferromagnetic", "kind_of_order_is_decided_in_this_method": true, "net_moment_μB_per_formula_unit": 0.0, "site_moments_μB": {"V": [0.89, -0.89]}, "list_of_orders": [{"order": "the ground state's order (spins opposed in all of the V–V pairs at 2.98 Å)", "energy_meV_per_magnetic_atom": -41}, {"order": "no moments", "energy_meV_per_magnetic_atom": 0}]}, "ground_state": {"method": "r²SCAN", "program": "dft", "energy_above_hull_meV_per_atom": 27}, "notes_on_the_results": {"notes": ["By their coarse meshes of k-points, the list's energies can be several meV off.", "Spins are opposed in all of the V–V pairs at 2.98 Å and in all at 3.13 Å. Only some starts reach its moments, and DFT often gives such a metal moments that the real one lacks, so this one's may not be real.", "This is the lowest state found from 11 collinear starts. The list's distances and energies, per V, are from rougher runs with fewer k-points, on the structure relaxed from parallel spins. With the two compared states relaxed and with the full k-points, this state lies 48 meV per V below the state without moments."]}}